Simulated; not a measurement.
{"formula": "RbCr3S3", "space_group": "P6_3/m", "property": "lattice thermal conductivity", "of": {"temperature_K": 300}, "method": {"name": "the phonons' Boltzmann equation with three-phonon, four-phonon and isotope scattering but none by spins, and wave-like tunnelling between branches, on forces from r²SCAN", "program": "The DFT code, phono3py 4.13 and FourPhonon 1.3, with our own scripts for the force constants", "known_error": "In our test of r²SCAN near 300 K on 44 crystals that are bonded in three dimensions, it lay typically 13% above single crystals' measured values and 50% above polycrystals', and one in ten was off by a factor of 2. None of those was a metal or a magnet, or held hydrogen."}, "notes": ["The crystal is taken as perfectly ordered, and any mixing of its elements on one kind of site, as in a solid solution, would usually lower the conductivity, and greatly if their masses differ widely.", "The conductivity is a mean over directions, for the perfect lattice as it is at 0 K, whether or not that survives to this temperature.", "The force constants were fitted to the forces in 86 randomly displaced supercells, with Born charges found by perturbation theory with PBEsol+U, on the crystal as relaxed in that, with a U of 2.8 eV on Cr.", "The forces are those of the antiferromagnetic state that was calculated, at 0 K. Heat that the spins carry is left out, and so is their scattering of phonons. That scattering would lower the lattice's part, above all where the spins are disordered. In our test at 300 K, MnF₂, MnO and MnTe, and NiO and Fe₂O₃ with a U, came out at 0.7 to 1.4 times their measured conductivities, but Cr₂O₃ at 3.4 times.", "The strongest bonds set the cubic forces' share, which says little of a loosely held atom.", "The carriers' medians are weighted by the heat that each mode carries, and that of the free path needn't be the product of the other two. These medians follow whichever modes still carry the heat, so more scattering can raise them.", "The carriers' speed along a direction is only its part that way, and the figures that name no direction are of the mean.", "Branches are counted from the lowest at each wavevector.", "The phonons' mesh has 637 wavevectors, and a listed mode's share of the heat is that of all its equivalent wavevectors together. The modes nearest Γ also stand for the longer waves that the mesh misses, so their shares, and those of the lowest frequencies, depend on the mesh. The four-phonon rates are sampled at random, so the lifetime and share of a mode that is scattered mostly that way can be far off.", "Tunnelling between branches is in the conductivity, and is left out of the shares of the heat and of the medians.", "The heat capacity and the diffusivity too are the vibrations' alone.", "Wavevectors q are in the reciprocal axes of the conventional cell.", "The remaining notes are on the crystal's structure and ground state.", "r²SCAN can choose the wrong magnetic order, or give one to a crystal that really has none."], "caution": "The crystal's structure or ground state is in some doubt; see the notes after the results.", "structure": {"cell": {"a": 9.009, "c": 4.381}, "sites": [["Rb", "2c", "1/3", "2/3", 0.25], ["Cr", "6h", 0.0319, 0.2048, 0.25], ["S", "6h", 0.3292, 0.2765, 0.25]], "relaxed_in": "r²SCAN", "starting_structure": "a guess, made by putting other elements into another crystal's structure, and relaxing or resizing it with learned potentials"}, "values": {"conductivity_W_per_m_K": 3.1, "conductivity_by_axis_W_per_m_K": {"a": 0.72, "b": 0.72, "c": 7.8}, "isotopically_pure_conductivity_W_per_m_K": 3.2, "conductivity_in_100_nm_grains_W_per_m_K": 2.6, "conductivity_by_axis_within_one_100_nm_grain_W_per_m_K": {"a": 0.49, "b": 0.49, "c": 6.9}, "frequency_below_which_heat_is_carried_in_100_nm_grains_cm-1": {"50%": 103, "90%": 197}, "percent_of_heat_by_the_lowest_three_branches_in_100_nm_grains": 29, "lattice_thermal_diffusivity_mm2_per_s": 1.8, "isochoric_heat_capacity_MJ_per_m3_K": 1.72, "heat_carriers": {"median_free_path_nm": 12, "median_speed_km_per_s": 2.0, "median_lifetime_ps": 4.1, "percent_of_heat_capacity_that_carries_half_the_heat": 4.8}, "heat_carriers_along_the_best_direction": {"median_speed_km_per_s": 2.0, "median_lifetime_ps": 3.7, "percent_of_heat_capacity_that_carries_half_the_heat": 5.1}, "heat_carriers_along_the_worst_direction": {"median_speed_km_per_s": 1.3, "median_lifetime_ps": 15, "percent_of_heat_capacity_that_carries_half_the_heat": 0.13}, "frequency_below_which_heat_is_carried_cm-1": {"50%": 80, "90%": 196}, "percent_of_heat_by_frequency_cm-1": {"0 to 25": 10, "25 to 50": 24, "50 to 75": 10, "75 to 100": 9, "100 to 125": 17, "125 to 150": 9, "150 to 175": 4, "175 to 200": 8, "200 to 225": 3, "225 to 250": 1, "over 250": 4}, "percent_of_heat_by_branch": {"1": 12, "2": 11, "3": 12, "4": 3, "5": 5, "6": 1, "7 to 42": 56}, "modes_that_carry_the_most_heat": [{"branch": 3, "at": "q = (1/7, 0, 1/13)", "equivalent_wavevectors": 12, "frequency_cm-1": 34, "speed_km_per_s": 4.1, "lifetime_ps": 15, "percent_of_heat": 3.4}, {"branch": 3, "at": "q = (1/7, 0, 0)", "equivalent_wavevectors": 6, "frequency_cm-1": 19, "speed_km_per_s": 3.0, "lifetime_ps": 46, "percent_of_heat": 3.1}, {"branch": 2, "at": "q = (1/7, 0, 1/13)", "equivalent_wavevectors": 12, "frequency_cm-1": 21, "speed_km_per_s": 2.5, "lifetime_ps": 21, "percent_of_heat": 1.7}, {"branch": 3, "at": "q = (0, 0, 1/13)", "equivalent_wavevectors": 2, "frequency_cm-1": 32, "speed_km_per_s": 4.5, "lifetime_ps": 21, "percent_of_heat": 1.2}, {"branch": 1, "at": "q = (1/7, 0, 0)", "equivalent_wavevectors": 6, "frequency_cm-1": 9, "speed_km_per_s": 1.5, "lifetime_ps": 66, "percent_of_heat": 1.1}, {"branch": 8, "at": "q = (2/7, 0, 2/13)", "equivalent_wavevectors": 12, "frequency_cm-1": 79, "speed_km_per_s": 5.3, "lifetime_ps": 3.9, "percent_of_heat": 1.1}, {"branch": 1, "at": "q = (1/7, 0, 1/13)", "equivalent_wavevectors": 12, "frequency_cm-1": 14, "speed_km_per_s": 1.8, "lifetime_ps": 24, "percent_of_heat": 1.1}, {"branch": 5, "at": "q = (2/7, 2/7, 1/13)", "equivalent_wavevectors": 12, "frequency_cm-1": 48, "speed_km_per_s": 4.4, "lifetime_ps": 5.3, "percent_of_heat": 1.0}], "heat_capacity_weighted_anharmonic_linewidth_percent_of_frequency": 1.3, "cubic_forces_at_classical_thermal_displacements_percent_of_harmonic": 20, "four_phonon_percent_of_heat_carrying_phonons_scattering": 16, "tunnelling_percent_of_conductivity": 3}, "ground_state": {"method": "r²SCAN", "program": "dft", "energy_above_hull_meV_per_atom": 0, "magnetic_order": "antiferromagnetic"}, "notes_on_the_results": {"notes": ["The conductivity would be 29% higher without four-phonon scattering, and 8% lower in the relaxation-time approximation.", "Our own correction for the longest sound waves, which phono3py's mesh samples poorly, gives 5% of the conductivity.", "The grains' walls are taken to scatter every phonon. The conductivity in grains includes 0.09 W/(m K) of tunnelling, which was calculated again with the walls' scattering added to the modes' widths. The values by axis within one grain include tunnelling.", "By the fitted force constants, the lowest optical mode at Γ is 41 cm⁻¹, moving the atoms mostly along c, with 100% of its kinetic energy on Rb; and the lowest mode of the waves that double the cell, at M, is 26 cm⁻¹, moving the atoms mostly perpendicular to c, with 51% of its kinetic energy on Cr, 29% on S and 20% on Rb. Under 40 cm⁻¹ the fit can be off by tens of cm⁻¹, and can hide a weak instability. A mode can be low because its atoms are heavy, so these shares needn't show which atom is held most loosely.", "A separate calculation of its harmonic spectrum, by frozen waves, found no imaginary mode at its own wavevectors.", "The remaining notes are on the crystal's structure and ground state.", "Without a U, the gap in r²SCAN of a compound with moments on an open d shell can be several times too narrow."]}, "run_times": {"this_property": ["Drawing of randomly displaced supercells: 2 s on 4 vCPUs (AMD EPYC).", "r²SCAN single point, 90 runs (spin-polarised): from 14 s (56 atoms, 4 k-points) to 1.8 min (70 atoms, 8 k-points) on 16 vCPUs (Intel Xeon), summing to 56 min.", "PBEsol+U single point, 5 runs (14 atoms, spin-polarised): from 14 s (54 k-points) to 44 s (200 k-points) on 4 vCPUs (Intel Xeon), summing to 1.9 min.", "PBEsol+U single point (14 atoms, 288 k-points, spin-polarised): 24 s on 16 vCPUs (Intel Xeon).", "PBEsol+U search for the lowest filling of the orbitals, 2 runs (14 atoms, 16 k-points, spin-polarised, light settings): 10 to 14 s each on 4 vCPUs (Intel Xeon).", "PBEsol+U relaxation (14 atoms, 112 k-points, spin-polarised, 5 steps): 16 s on 16 vCPUs (Intel Xeon).", "PBEsol+U single point with band energies, 2 runs (14 atoms, 200 k-points, spin-polarised): 15 s (bands at 13 k-points) and 18 s (bands at 58 k-points) on 16 vCPUs (Intel Xeon).", "PBEsol+U DFPT permittivity and Born charges with their ground state (14 atoms, 200 k-points, further k-points of its own for the field's response, spin-polarised): 2.2 min on 16 vCPUs (Intel Xeon).", "phono3py and FourPhonon, phonon Boltzmann transport with three-phonon scattering and randomly sampled four-phonon processes, after a fit of force constants to given forces (14 atoms, 637 three-phonon q-points): 4.1 min on 16 vCPUs (AMD EPYC).", "Together these used 17 vCPU-hours."]}}